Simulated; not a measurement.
{"formula": "Ag2SbTeSe4", "space_group": "C2/c", "property": "Bader charges", "method": {"name": "r²SCAN, with Bader's analysis of the density", "program": "our DFT code", "known_error": "In our tests on over 100 crystals, our DFT code's and VASP's mean charges of an element differed by 0.01 e in the median, and by about 0.3 e at most, in perchlorates, where our DFT code's match a calculation with all the electrons."}, "notes": ["Sites are numbered by element in the order of the structure's list, and are given only where an element's atoms differ by 0.05 e or more.", "A Bader charge is not an oxidation state: in a salt it's usually smaller, and in an alloy it also counts how the atoms share the space.", "Our own script averages the atoms' charges, and gives any maximum of the density on a bond between two like atoms of a non-metal or metalloid to those atoms.", "Electrons between the atoms, as in an electride, count as an atom's unless the density has a maximum there.", "The values leave out spin–orbit coupling."], "structure": {"cell": {"a": 11.441, "b": 11.313, "c": 8.157, "beta": 132.65}, "sites": [["Ag", "4a", 0, 0, 0], ["Ag", "4c", 0.25, 0.25, 0], ["Sb", "4b", 0, 0.5, 0], ["Te", "4d", 0.25, 0.25, 0.5], ["Se", "8f", 0.0365, 0.2457, 0.561], ["Se", "8f", 0.2461, 0.4982, 0.4844]], "relaxed_in": "r²SCAN", "starting_structure": "a calculated one from the Alexandria database"}, "values": {"mean_charges_e": {"Ag": 0.38, "Sb": 0.99, "Te": 0.52, "Se": -0.57}, "charges_of_unlike_sites_e": {"Se1": -0.54, "Se2": -0.6}, "mean_basin_volumes_Å3": {"Ag": 19.9, "Sb": 22.7, "Te": 27.0, "Se": 26.2}}, "ground_state": {"method": "r²SCAN", "program": "our DFT code", "energy_above_hull_meV_per_atom": 62, "magnetic_order": "none"}, "run_times": {"this_property": ["Our DFT code, r²SCAN single point with Bader charges (16 atoms, 6×6×6 k-mesh): 28 s on 16 vCPUs (AMD EPYC)."]}}